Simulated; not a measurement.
{"formula": "CaRuIrGa2", "space_group": "P4/nmm", "property": "Mössbauer parameters", "of": {"nucleus": "193Ir"}, "method": {"name": "r²SCAN", "program": "dft", "known_error": "These runs use the DFT code's usual PAW data, as the ground state did."}, "notes": ["The hyperfine field rests on the calculated magnetic order, leaves out its orbital and dipolar parts, which can be as large, and isn't given as a value. It has hardly been tested at this nucleus, and may be several times off.", "Spin–orbit coupling is left out, which can move the gradients at and beside Ir. In our tests it moved some heavy elements' by next to nothing, and Bi's in Bi₂Se₃ by over half.", "The gradients are those of the magnetic state, whose order, uneven filling of the orbitals or slight distortion can give a site a gradient or an asymmetry that the structure's symmetry forbids.", "The remaining notes are on the crystal's structure and ground state.", "The magnetic orders were compared without spin–orbit coupling, which is strong on Ru, and can change which is lowest.", "r²SCAN can give a metal moments that are too large, or that the real one lacks, and can choose the wrong order."], "caution": "The crystal's structure or ground state is in some doubt; see the notes after the results.", "structure": {"origin_choice": 2, "cell": {"a": 4.083, "c": 10.837}, "sites": [["Ca", "2c", 0.25, 0.25, 0.2492], ["Ru", "2a", 0.75, 0.25, 0], ["Ir", "2c", 0.25, 0.25, 0.6327], ["Ga", "2b", 0.75, 0.25, 0.5], ["Ga", "2c", 0.25, 0.25, 0.862]], "relaxed_in": "r²SCAN", "starting_structure": "a calculated one from the Open Quantum Materials Database"}, "values": {"sites": {"Ir": {"isomer_shift_mm_per_s": 1.27, "quadrupole_splitting_mm_per_s": -2.24, "Vzz_1e21_V_per_m2": -14.5, "asymmetry": 0, "Vzz_axis": "along c (towards a neighbouring Ga)", "contact_hyperfine_field_T": null}}}, "ground_state": {"method": "r²SCAN", "program": "dft", "energy_above_hull_meV_per_atom": 83, "magnetic_order": "ferromagnetic", "kind_of_order_is_decided_in_this_method": false}, "notes_on_the_results": {"notes": ["The parameters are for atoms at rest. Velocities are for the γ ray of 73 keV. The splitting has the sign of eQVzz, for the ground level's tabulated quadrupole moment Q of +751 mb (Stone, IAEA, INDC(NDS)-0833, 2021).", "At Ir the calculation gives a contact hyperfine field of −15.2 T, counted as positive along the crystal's net spin moment.", "By Löwdin's projections in the DFT code, Ir's d orbitals hold 8.25 electrons, and dxy + dx²−y² − (dxz + dyz)/2 − dz² is +0.09, with z along the axis of Vzz. These counts move charge from anions to cations, so they compare only between sites with like neighbours, and to about 0.03 electron. A positive imbalance makes Vzz more positive, but uneven p orbitals, which aren't counted, often outweigh it.", "The isomer shift is against Ir metal, from the density at the nucleus by a straight line that is fitted to the measured shifts of 7 sites. So few sites make the known error itself unsure, and five of them are complex ions, which we calculated in salts of our own choice.", "The remaining notes are on the crystal's structure and ground state.", "The magnetic order is undecided, since the lowest states are too close to rank with confidence."]}, "run_times": {"this_property": ["r²SCAN single point with electric field gradients (10 atoms, 2,250 k-points, spin-polarised): 44 s on 16 vCPUs (Intel Xeon).", "r²SCAN single point with electric field gradients on a coarser k-mesh as a check (10 atoms, 968 k-points, spin-polarised): 2.5 min on 4 vCPUs (Intel Xeon).", "r²SCAN single point (10 atoms, 576 k-points, spin-polarised): 41 s on 16 vCPUs (Intel Xeon).", "Together these used 33 vCPU-minutes."]}}